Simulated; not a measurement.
{"material": "Er₃Si₅ on AlP(001)", "family": "semiconductors under one contact", "design": {"semiconductor": "AlP", "face": "(001)", "contact": "Er3Si5"}, "name": "Er₃Si₅ on AlP(001)", "semiconductor": "AlP", "semiconductor_face": "(001)", "contact": "Er3Si5", "contact_structure": "AlB₂ type with ordered vacancies", "contact_space_group": "P-62m", "spin": "none, so any magnetic order is left out", "terminating_element": null, "segregated_element": null, "method": "Periodic cells of alternating semiconductor and contact, each with two interfaces and its own orientation of the contact, which takes the strain. The learned potential PET-MAD chose each cell's endings and arrangement. Our DFT code then relaxed all but the semiconductor's middle in r²SCAN (PAW, 480 eV). A barrier joins r²SCAN's Fermi level to the bulk's HSE06 band edges through the electrostatic potential in that middle, with spin–orbit coupling in the valence edge. It and the interface energy are means of the cell's two interfaces. The interface energy is against the bulk semiconductor and the strained contact, whose strain energy is the learned potential's, at the chemical potentials given, which are in the middle of any range that is left free, and against the pure element for any added atoms. That with no reservoir has each cell at the potentials that favour it least, of those that the two crystals allow. A relaxation has settled once its forces are under 0.12 eV/Å and the next step promises under 0.03 eV, or once they are under 0.35 eV/Å and two steps have gained under 0.03 eV.", "check_against_measurements": {"summary": "The calculated electron barriers were compared with 84 published values, for cleanly laid metals and a few silicides on 16 semiconductors, and their difference between two semiconductors under one contact was 0.42 eV off (root mean square), or 0.38 eV without two partly finished cases. Diamond, SiC, GaN and ZnO were then set aside, as their barriers had been 0.6 to 1.2 eV off in separate checks of changing the contact, and on the other eleven it was 0.30 eV off, against 0.58 eV for predicting none, with barriers that were 0.16 eV too low on average, and nearly 0.4 eV on ZnS, ZnTe and CdTe. The difference between two contacts on one III–V crystal was worse than predicting none, and so was that between two nitrides or other such compounds on Si or Ge. On Ge, counting a later comparison, six of the seven contacts that were calculated under 0.35 eV measure 0.49 to 0.60. The ordered alloys, InAs, GaSb, AlSb, AlP, BP, BAs, BeTe, CdSe, the polar faces of CdS, compound contacts on any of these but Si and Ge, hole barriers, interface energies and the effect of changing the face are unchecked.", "properties": {"electron barrier": {"bar": "missed, with an error in a change of 0.42 eV, against a bar of 0.40 and 1.50 for predicting no change, once two partly finished cases are counted", "least_change_taken_as_resolved": "0.45 eV"}}, "failed": {"a barrier's change between two contacts on one III–V crystal": "an error in a change of 0.22 eV, against a bar of 0.40 and 0.17 for predicting no change", "a barrier's change between two nitrides or other such compounds on Si or Ge": "an error in a change of 0.36 eV, against a bar of 0.40 and 0.26 for predicting no change"}}, "notes": ["the 4f electrons of Er are held in the core, as for a trivalent atom", "every interface is clean and at 0 K; the search lets the outer 3 to 4 Å of each crystal mix, which for a reactive metal can take up most or all of the contact, as that may be only 11 Å thick", "the search is short and can miss the lowest arrangement, and the barriers have no image lowering or band bending", "the k-mesh is shifted to leave out the zone's centre, so states at a band's very edge aren't sampled; a negative barrier means that the Fermi level lies in the band, and its size is rough", "VASP supplied the band edges' small steps from the k-mesh to the true extrema, and the spin–orbit shift", "the learned potential was given Y in place of Er"], "caution": "Some of these results are doubtful; see the notes after them.", "electron_barrier_eV": 0.24, "hole_barrier_eV": 2.02, "hse06_band_gap_eV": 2.26, "interface_energy_J_per_m2": 0.14, "interface_energy_with_no_reservoir_J_per_m2": 1.12, "values_are": "means over the cells", "cells_without_a_result": 0, "barrier_standard_error_eV": 0.15, "barrier_standard_error_is": "from the difference between a cell's two interfaces", "chemical_potentials_against_the_elements_eV": {"Al": -0.75, "P": -0.75, "Er": -0.93, "Si": -0.56}, "cells": [{"contact_face": "(11-20)", "contact_strains_percent": [2.7, -6.0], "area_angstrom2": 89.8, "formula": "Al48Er31P54Si39", "electron_barrier_eV": 0.24, "hole_barrier_eV": 2.02, "interface_energy_J_per_m2": -0.11, "rough_electron_barriers_at_the_semiconductors_upper_and_lower_faces_from_the_field_in_its_middle_eV": [0.64, -0.16], "k_mesh": [4, 2, 1], "largest_force_eV_per_angstrom": 0.046, "relaxation_settled": true, "thickest_mixed_layer_angstrom": 1.9, "contact_atoms": 70, "contact_atoms_over_3.6_angstrom_from_the_semiconductors": 49, "structure_from_the_learned_potential": {"lattice_angstrom": [[7.738, 0.0, 0.0], [0.0, 11.608, 0.0], [3.811, -1.753, 39.244]], "species": ["Si", "Si", "Si", "Si", "Si", "Si", "Si", "Si", "Si", "Er", "Er", "Er", "Er", "Er", "Er", "P", "P", "P", "P", "P", "P", "Al", "Al", "Al", "Al", "Al", "Al", "P", "P", "P", "P", "P", "P", "Al", "Al", "Al", "Al", "Al", "Al", "P", "P", "P", "P", "P", "P", "Al", "Al", "Al", "Al", "Al", "Al", "P", "P", "P", "P", "P", "P", "Al", "Al", "Al", "Al", "Al", "Al", "P", "P", "P", "P", "P", "P", "Al", "Al", "Al", "Al", "Al", "Al", "P", "P", "P", "P", "P", "P", "Al", "Al", "Al", "Al", "Al", "Al", "P", "P", "P", "P", "P", "P", "Al", "Al", "Al", "Al", "Al", "Al", "P", "P", "P", "P", "P", "P", "Al", "Al", "Al", "Al", "Al", "Al", "Er", "P", "P", "P", "P", "P", "P", "Er", "Er", "Er", "Er", "Er", "Er", "Si", "Si", "Si", "Si", "Si", "Si", "Si", "Si", "Si", "Si", "Er", "Er", "Er", "Er", "Er", "Er", "Si", "Si", "Si", "Si", "Si", "Si", "Si", "Si", "Si", "Si", "Er", "Er", "Er", "Er", "Er", "Er", "Si", "Si", "Si", "Si", "Si", "Si", "Si", "Si", "Si", "Si", "Er", "Er", "Er", "Er", "Er", "Er"], "cartesian_positions_angstrom": [[3.871, 7.752, -15.864], [-0.0, 7.754, -14.009], [3.87, -0.007, -13.857], [3.87, 3.854, -13.798], [0.001, 0.236, -13.798], [0.002, 3.67, -13.801], [3.868, 6.074, -12.994], [0.0, 5.766, -12.775], [0.001, 9.718, -12.734], [1.972, 0.017, -11.646], [5.767, 0.017, -11.647], [5.78, 3.938, -11.605], [1.96, 3.937, -11.602], [1.912, 7.688, -11.589], [5.826, 7.688, -11.59], [3.871, 9.656, -10.495], [0.0, 1.945, -10.488], [3.87, 1.963, -10.453], [3.87, 5.804, -10.275], [0.002, 5.846, -10.223], [0.003, 9.67, -10.298], [5.821, 1.939, -8.938], [1.919, 1.938, -8.938], [5.727, 9.675, -8.893], [2.018, 9.675, -8.893], [1.962, 5.806, -8.791], [5.78, 5.806, -8.791], [1.944, 7.767, -7.508], [5.795, 7.767, -7.508], [5.799, 0.01, -7.56], [1.94, 0.01, -7.559], [1.93, 3.836, -7.522], [5.806, 3.836, -7.522], [3.87, 0.005, -6.151], [3.868, 3.86, -6.139], [3.87, 7.745, -6.122], [0.0, -0.002, -6.158], [-0.001, 3.863, -6.135], [0.0, 7.747, -6.134], [3.869, 1.935, -4.788], [3.869, 5.804, -4.788], [3.869, 9.673, -4.788], [0.0, 1.935, -4.788], [0.0, 5.804, -4.788], [0.0, 9.673, -4.788], [5.804, 9.673, -3.42], [5.804, 1.935, -3.42], [5.804, 5.804, -3.42], [1.935, 9.673, -3.42], [1.935, 1.935, -3.42], [1.935, 5.804, -3.42], [5.804, 11.608, -2.052], [5.804, 3.869, -2.052], [5.804, 7.738, -2.052], [1.935, 11.608, -2.052], [1.935, 3.869, -2.052], [1.935, 7.738, -2.052], [0.0, 7.738, -0.684], [0.0, 0.0, -0.684], [0.0, 3.869, -0.684], [3.869, 7.738, -0.684], [3.869, 0.0, -0.684], [3.869, 3.869, -0.684], [0.0, 9.673, 0.684], [0.0, 1.935, 0.684], [0.0, 5.804, 0.684], [3.869, 9.673, 0.684], [3.869, 1.935, 0.684], [3.869, 5.804, 0.684], [1.935, 5.804, 2.052], [1.935, 9.673, 2.052], [1.935, 1.935, 2.052], [5.804, 5.804, 2.052], [5.804, 9.673, 2.052], [5.804, 1.935, 2.052], [1.935, 7.738, 3.42], [1.935, 11.608, 3.42], [1.935, 3.869, 3.42], [5.804, 7.738, 3.42], [5.804, 11.608, 3.42], [5.804, 3.869, 3.42], [3.869, 3.869, 4.788], [3.869, 7.738, 4.788], [3.869, 0.0, 4.788], [7.738, 3.869, 4.788], [7.738, 7.738, 4.788], [7.738, 0.0, 4.788], [3.867, 5.798, 6.167], [3.881, 9.672, 6.162], [3.882, 1.948, 6.17], [7.696, 5.781, 6.224], [7.74, 9.658, 6.114], [7.747, 1.962, 6.157], [1.912, 9.729, 7.472], [1.937, 5.775, 7.519], [5.842, 9.673, 7.506], [1.941, 1.936, 7.523], [5.825, 1.961, 7.542], [5.744, 5.764, 7.615], [5.884, 0.011, 8.829], [1.933, 7.788, 8.882], [1.84, 0.016, 8.861], [5.788, 7.741, 8.924], [2.011, 3.814, 9.048], [5.723, 3.829, 9.056], [3.873, 11.228, 10.008], [3.926, 8.697, 10.117], [7.702, 7.85, 10.33], [7.706, 3.846, 10.398], [7.707, 0.045, 10.38], [3.976, 2.979, 10.587], [2.774, 5.914, 10.726], [0.161, 5.895, 11.69], [7.675, 9.704, 11.74], [7.671, 1.967, 11.74], [3.847, 0.972, 11.899], [3.75, 7.972, 12.401], [3.81, 4.231, 12.688], [5.706, 6.06, 13.628], [5.668, 9.941, 13.674], [1.928, 2.187, 13.648], [5.684, 2.184, 13.679], [1.917, 9.911, 13.708], [1.927, 6.046, 13.937], [7.672, 0.2, 14.781], [7.655, 4.11, 14.817], [3.798, 0.182, 14.848], [3.849, 7.955, 14.964], [7.641, 6.197, 15.933], [3.864, 5.86, 16.024], [7.674, 9.749, 15.957], [3.802, 2.227, 16.055], [7.68, 2.144, 16.09], [3.808, 9.898, 16.217], [1.858, 0.208, 17.154], [5.756, 0.211, 17.154], [1.858, 4.07, 17.238], [5.767, 4.042, 17.258], [1.901, 7.963, 17.251], [5.728, 7.987, 17.273], [3.82, 6.017, 18.377], [7.675, 6.011, 18.31], [3.809, 10.189, 18.591], [7.682, 10.066, 18.42], [3.806, 1.917, 18.474], [7.681, 1.918, 18.484], [3.81, 8.016, 19.578], [7.683, 7.999, 19.519], [3.81, 4.02, 19.556], [7.683, 4.033, 19.525], [1.862, 6.013, 20.681], [5.764, 6.012, 20.685], [1.868, 9.85, 20.74], [5.755, 9.849, 20.74], [1.882, 2.169, 20.725], [5.742, 2.17, 20.725], [3.81, 0.197, 21.644], [7.679, 0.211, 21.662], [3.81, 4.223, 21.941], [7.68, 4.132, 21.898], [3.813, 7.782, 21.98], [7.683, 7.887, 21.882], [3.811, 2.1, 23.022], [7.681, 2.111, 23.056], [3.811, 9.896, 23.043], [7.68, 9.909, 23.065], [1.849, 0.204, 24.148], [5.775, 0.205, 24.146], [1.919, 4.027, 24.172], [5.703, 4.027, 24.172], [1.894, 7.984, 24.189], [5.731, 7.984, 24.189]]}, "structure_relaxed_in_r2scan": {"lattice_angstrom": [[7.738, 0.0, 0.0], [0.0, 11.608, 0.0], [3.812, -1.733, 38.869]], "species": ["Si", "Si", "Si", "Si", "Si", "Si", "Si", "Si", "Si", "Er", "Er", "Er", "Er", "Er", "Er", "P", "P", "P", "P", "P", "P", "Al", "Al", "Al", "Al", "Al", "Al", "P", "P", "P", "P", "P", "P", "Al", "Al", "Al", "Al", "Al", "Al", "P", "P", "P", "P", "P", "P", "Al", "Al", "Al", "Al", "Al", "Al", "P", "P", "P", "P", "P", "P", "Al", "Al", "Al", "Al", "Al", "Al", "P", "P", "P", "P", "P", "P", "Al", "Al", "Al", "Al", "Al", "Al", "P", "P", "P", "P", "P", "P", "Al", "Al", "Al", "Al", "Al", "Al", "P", "P", "P", "P", "P", "P", "Al", "Al", "Al", "Al", "Al", "Al", "P", "P", "P", "P", "P", "P", "Al", "Al", "Al", "Al", "Al", "Al", "Er", "P", "P", "P", "P", "P", "P", "Er", "Er", "Er", "Er", "Er", "Er", "Si", "Si", "Si", "Si", "Si", "Si", "Si", "Si", "Si", "Si", "Er", "Er", "Er", "Er", "Er", "Er", "Si", "Si", "Si", "Si", "Si", "Si", "Si", "Si", "Si", "Si", "Er", "Er", "Er", "Er", "Er", "Er", "Si", "Si", "Si", "Si", "Si", "Si", "Si", "Si", "Si", "Si", "Er", "Er", "Er", "Er", "Er", "Er"], "cartesian_positions_angstrom": [[3.87, 7.705, -15.926], [-0.0, 7.71, -14.02], [3.869, -0.042, -13.659], [3.869, 3.821, -13.656], [-0.0, 0.295, -13.601], [-0.001, 3.54, -13.606], [3.869, 7.701, -13.642], [0.0, 5.763, -12.691], [-0.0, 9.666, -12.692], [1.959, -0.028, -11.541], [5.779, -0.027, -11.542], [5.779, 3.857, -11.542], [1.959, 3.858, -11.542], [1.914, 7.713, -11.615], [5.824, 7.713, -11.614], [3.869, 9.64, -10.424], [-0.0, 1.916, -10.401], [3.869, 1.915, -10.368], [3.869, 5.796, -10.42], [0.0, 5.794, -10.312], [-0.001, 9.649, -10.326], [5.81, 1.92, -8.898], [1.928, 1.92, -8.898], [5.709, 9.656, -8.892], [2.029, 9.656, -8.892], [2.026, 5.796, -8.886], [5.712, 5.795, -8.887], [1.942, 7.729, -7.53], [5.797, 7.729, -7.53], [5.801, -0.013, -7.536], [1.937, -0.013, -7.537], [1.936, 3.858, -7.537], [5.802, 3.858, -7.537], [3.869, 0.002, -6.157], [3.869, 3.864, -6.158], [3.869, 7.738, -6.146], [-0.0, -0.007, -6.162], [-0.0, 3.872, -6.161], [-0.0, 7.737, -6.16], [3.869, 1.935, -4.788], [3.869, 5.804, -4.788], [3.869, 9.673, -4.788], [0.0, 1.935, -4.788], [0.0, 5.804, -4.788], [0.0, 9.673, -4.788], [5.804, 9.673, -3.42], [5.804, 1.935, -3.42], [5.804, 5.804, -3.42], [1.935, 9.673, -3.42], [1.935, 1.935, -3.42], [1.935, 5.804, -3.42], [5.804, 11.608, -2.052], [5.804, 3.869, -2.052], [5.804, 7.738, -2.052], [1.935, 11.608, -2.052], [1.935, 3.869, -2.052], [1.935, 7.738, -2.052], [0.0, 7.738, -0.684], [0.0, 0.0, -0.684], [0.0, 3.869, -0.684], [3.869, 7.738, -0.684], [3.869, 0.0, -0.684], [3.869, 3.869, -0.684], [0.0, 9.673, 0.684], [0.0, 1.935, 0.684], [0.0, 5.804, 0.684], [3.869, 9.673, 0.684], [3.869, 1.935, 0.684], [3.869, 5.804, 0.684], [1.935, 5.804, 2.052], [1.935, 9.673, 2.052], [1.935, 1.935, 2.052], [5.804, 5.804, 2.052], [5.804, 9.673, 2.052], [5.804, 1.935, 2.052], [1.935, 7.738, 3.42], [1.935, 11.608, 3.42], [1.935, 3.869, 3.42], [5.804, 7.738, 3.42], [5.804, 11.608, 3.42], [5.804, 3.869, 3.42], [3.869, 3.869, 4.788], [3.869, 7.738, 4.788], [3.869, 0.0, 4.788], [7.738, 3.869, 4.788], [7.738, 7.738, 4.788], [7.738, 0.0, 4.788], [3.869, 5.801, 6.17], [3.883, 9.674, 6.165], [3.88, 1.949, 6.179], [7.709, 5.786, 6.217], [7.747, 9.665, 6.114], [7.75, 1.963, 6.161], [1.915, 9.743, 7.503], [1.946, 5.793, 7.55], [5.852, 9.683, 7.528], [1.937, 1.946, 7.559], [5.83, 1.962, 7.57], [5.752, 5.779, 7.627], [5.883, 0.013, 8.861], [1.925, 7.801, 8.902], [1.846, 0.026, 8.893], [5.8, 7.754, 8.926], [2.01, 3.859, 9.066], [5.747, 3.85, 9.054], [3.875, 11.224, 10.054], [3.93, 8.67, 10.134], [7.686, 7.878, 10.369], [7.706, 3.881, 10.431], [7.709, 0.039, 10.421], [3.966, 3.107, 10.574], [2.685, 5.97, 10.808], [0.11, 5.928, 11.733], [7.685, 9.712, 11.795], [7.695, 1.984, 11.746], [3.85, 1.129, 11.821], [3.777, 7.942, 12.421], [3.791, 4.256, 12.726], [5.68, 6.04, 13.696], [5.676, 9.837, 13.757], [1.931, 2.182, 13.64], [5.706, 2.179, 13.649], [1.928, 9.823, 13.784], [1.929, 6.042, 13.955], [7.681, 0.184, 14.779], [7.665, 4.093, 14.776], [3.809, 0.128, 14.815], [3.83, 7.924, 14.973], [7.635, 6.198, 15.918], [3.857, 5.809, 15.992], [7.675, 9.725, 15.973], [3.812, 2.205, 16.012], [7.682, 2.132, 16.045], [3.809, 9.883, 16.22], [1.854, 0.178, 17.082], [5.766, 0.179, 17.081], [1.861, 4.044, 17.196], [5.766, 4.028, 17.205], [1.899, 7.937, 17.227], [5.72, 7.954, 17.236], [3.817, 5.98, 18.326], [7.674, 5.987, 18.248], [3.813, 10.308, 18.59], [7.682, 10.104, 18.388], [3.81, 1.809, 18.416], [7.681, 1.844, 18.434], [3.813, 8.033, 19.46], [7.678, 7.993, 19.402], [3.814, 3.958, 19.459], [7.68, 3.982, 19.39], [1.838, 5.971, 20.571], [5.786, 5.971, 20.573], [1.869, 9.817, 20.648], [5.753, 9.819, 20.652], [1.889, 2.134, 20.624], [5.734, 2.132, 20.626], [3.811, 0.17, 21.506], [7.682, 0.179, 21.523], [3.811, 4.215, 21.832], [7.681, 4.011, 21.706], [3.811, 7.75, 21.823], [7.681, 7.936, 21.711], [3.812, 2.088, 22.908], [7.682, 2.057, 22.926], [3.811, 9.872, 22.915], [7.681, 9.897, 22.926], [1.836, 0.176, 23.933], [5.787, 0.176, 23.932], [1.847, 4.023, 24.004], [5.777, 4.024, 24.003], [1.849, 7.916, 23.997], [5.775, 7.916, 23.996]]}}, {"contact_face": "(11-20)", "contact_strains_percent": [2.7, -6.0], "area_angstrom2": 89.8, "formula": "Al48Er30P54Si40", "electron_barrier_eV": 0.23, "hole_barrier_eV": 2.03, "interface_energy_J_per_m2": 0.08, "rough_electron_barriers_at_the_semiconductors_upper_and_lower_faces_from_the_field_in_its_middle_eV": [0.34, 0.13], "k_mesh": [4, 2, 1], "largest_force_eV_per_angstrom": 0.097, "relaxation_settled": true, "thickest_mixed_layer_angstrom": 0.0, "contact_atoms": 70, "contact_atoms_over_3.6_angstrom_from_the_semiconductors": 50, "structure_from_the_learned_potential": {"lattice_angstrom": [[0.0, 7.738, 0.0], [-11.608, 0.0, 0.0], [-0.004, -0.013, 38.711]], "species": ["Si", "Si", "Si", "Si", "Si", "Si", "Si", "Si", "Si", "Si", "Er", "Er", "Er", "Er", "Er", "Er", "P", "P", "P", "P", "P", "P", "Al", "Al", "Al", "Al", "Al", "Al", "P", "P", "P", "P", "P", "P", "Al", "Al", "Al", "Al", "Al", "Al", "P", "P", "P", "P", "P", "P", "Al", "Al", "Al", "Al", "Al", "Al", "P", "P", "P", "P", "P", "P", "Al", "Al", "Al", "Al", "Al", "Al", "P", "P", "P", "P", "P", "P", "Al", "Al", "Al", "Al", "Al", "Al", "P", "P", "P", "P", "P", "P", "Al", "Al", "Al", "Al", "Al", "Al", "P", "P", "P", "P", "P", "P", "Al", "Al", "Al", "Al", "Al", "Al", "P", "P", "P", "P", "P", "P", "Al", "Al", "Al", "Al", "Al", "Al", "P", "P", "P", "P", "P", "P", "Er", "Er", "Er", "Er", "Er", "Er", "Si", "Si", "Si", "Si", "Si", "Si", "Si", "Si", "Si", "Si", "Er", "Er", "Er", "Er", "Er", "Er", "Si", "Si", "Si", "Si", "Si", "Si", "Si", "Si", "Si", "Si", "Er", "Er", "Er", "Er", "Er", "Er", "Si", "Si", "Si", "Si", "Si", "Si", "Si", "Si", "Si", "Si", "Er", "Er", "Er", "Er", "Er", "Er"], "cartesian_positions_angstrom": [[-9.673, 1.946, -15.421], [-9.677, 5.817, -14.114], [-1.946, 1.945, -13.858], [-5.792, 1.945, -13.862], [-2.165, 5.815, -13.839], [-5.585, 5.814, -13.837], [-11.233, 1.945, -13.202], [-8.104, 1.947, -13.195], [-0.044, 5.815, -12.841], [-7.702, 5.815, -12.836], [-9.676, 7.746, -11.684], [-9.678, 3.885, -11.686], [-1.876, 3.85, -11.648], [-1.876, 0.043, -11.646], [-5.864, 3.85, -11.648], [-5.862, 0.042, -11.648], [-3.868, 5.813, -10.5], [-3.87, 1.943, -10.47], [-0.018, 1.943, -10.343], [-7.72, 1.942, -10.344], [-7.74, 5.813, -10.273], [0.005, 5.814, -10.27], [-9.673, 1.936, -8.879], [-5.764, 1.937, -8.89], [-1.974, 1.937, -8.888], [-2.017, 5.806, -8.896], [-5.717, 5.807, -8.896], [-9.671, 5.804, -8.815], [-9.673, 3.856, -7.511], [-9.673, 0.015, -7.511], [-5.788, 7.738, -7.538], [-1.95, 7.738, -7.538], [-5.788, 3.874, -7.539], [-1.951, 3.874, -7.538], [-7.726, 3.87, -6.144], [-7.726, 0.001, -6.144], [-3.869, 3.87, -6.136], [-3.869, 0.0, -6.136], [-0.013, 3.87, -6.144], [-0.012, 0.001, -6.144], [-7.738, 5.804, -4.788], [-7.738, 1.935, -4.788], [-3.869, 5.804, -4.788], [-3.869, 1.935, -4.788], [0.0, 5.804, -4.788], [0.0, 1.935, -4.788], [-5.804, 1.935, -3.42], [-5.804, 5.804, -3.42], [-1.935, 1.935, -3.42], [-1.935, 5.804, -3.42], [-9.673, 1.935, -3.42], [-9.673, 5.804, -3.42], [-5.804, 3.869, -2.052], [-5.804, 0.0, -2.052], [-1.935, 3.869, -2.052], [-1.935, 0.0, -2.052], [-9.673, 3.869, -2.052], [-9.673, 0.0, -2.052], [-3.869, 0.0, -0.684], [-3.869, 3.869, -0.684], [0.0, 0.0, -0.684], [0.0, 3.869, -0.684], [-7.738, 0.0, -0.684], [-7.738, 3.869, -0.684], [-3.869, 1.935, 0.684], [-3.869, 5.804, 0.684], [0.0, 1.935, 0.684], [0.0, 5.804, 0.684], [-7.738, 1.935, 0.684], [-7.738, 5.804, 0.684], [-1.935, 5.804, 2.052], [-1.935, 1.935, 2.052], [-9.673, 5.804, 2.052], [-9.673, 1.935, 2.052], [-5.804, 5.804, 2.052], [-5.804, 1.935, 2.052], [-1.935, 0.0, 3.42], [-1.935, 3.869, 3.42], [-9.673, 0.0, 3.42], [-9.673, 3.869, 3.42], [-5.804, 0.0, 3.42], [-5.804, 3.869, 3.42], [0.0, 3.869, 4.788], [0.0, 0.0, 4.788], [-7.738, 3.869, 4.788], [-7.738, 0.0, 4.788], [-3.869, 3.869, 4.788], [-3.869, 0.0, 4.788], [0.004, 5.804, 6.167], [0.014, 1.934, 6.17], [-7.753, 5.803, 6.17], [-7.743, 1.934, 6.167], [-3.861, 5.803, 6.17], [-3.879, 1.934, 6.169], [-1.931, 1.934, 7.505], [-5.808, 5.804, 7.506], [-5.818, 1.934, 7.529], [-1.922, 5.803, 7.528], [-9.663, 1.933, 7.541], [-9.684, 5.803, 7.541], [-5.823, 7.726, 8.9], [-1.918, 3.856, 8.898], [-1.918, 0.012, 8.899], [-5.823, 3.881, 8.9], [-9.674, 7.737, 8.937], [-9.674, 3.868, 8.937], [-3.87, 0.002, 10.209], [-3.869, 3.875, 10.209], [-7.732, 7.681, 10.285], [-0.008, 0.057, 10.283], [-0.007, 3.812, 10.284], [-7.732, 3.927, 10.284], [-7.725, 1.934, 11.674], [-0.018, 5.803, 11.67], [-3.858, 5.807, 11.667], [-3.89, 1.938, 11.675], [-0.004, 1.933, 11.893], [-7.748, 5.803, 11.895], [-9.684, 3.867, 13.086], [-9.682, 7.733, 13.088], [-1.957, -0.011, 13.118], [-5.801, 7.732, 13.121], [-5.799, 3.868, 13.121], [-1.956, 3.872, 13.12], [-3.87, 1.928, 14.288], [-3.89, 5.798, 14.305], [-7.767, 1.93, 14.277], [-11.607, 5.799, 14.281], [-9.498, 5.801, 15.323], [-9.875, 1.932, 15.321], [-1.816, 1.93, 15.408], [-5.942, 5.801, 15.426], [-1.945, 5.798, 15.566], [-5.814, 1.93, 15.544], [-3.879, 7.737, 16.572], [-3.88, 3.862, 16.572], [-0.029, 7.71, 16.636], [-0.028, 3.888, 16.635], [-7.731, 7.76, 16.635], [-7.731, 3.838, 16.635], [-9.682, 1.928, 17.711], [-9.686, 5.797, 17.712], [-5.568, 1.929, 17.954], [-5.63, 5.798, 17.861], [-2.115, 1.93, 17.841], [-2.224, 5.799, 17.981], [-7.697, 1.932, 18.946], [-7.71, 5.801, 18.944], [-0.047, 1.932, 18.943], [-0.067, 5.8, 18.944], [-9.683, 7.738, 20.07], [-9.683, 3.862, 20.071], [-5.85, 7.732, 20.134], [-5.85, 3.868, 20.133], [-1.902, 7.754, 20.135], [-1.901, 3.847, 20.135], [-3.882, 1.932, 21.076], [-3.871, 5.8, 20.981], [-11.462, 1.929, 21.352], [-11.488, 5.799, 21.33], [-7.9, 1.929, 21.355], [-7.876, 5.8, 21.329], [-1.949, 1.933, 22.45], [-2.004, 5.802, 22.412], [-5.805, 1.933, 22.446], [-5.746, 5.802, 22.414], [-3.876, 7.767, 23.546], [-3.876, 3.838, 23.546], [-0.073, 7.67, 23.56], [-0.073, 3.932, 23.56], [-7.673, 7.669, 23.562], [-7.674, 3.935, 23.561]]}, "structure_relaxed_in_r2scan": {"lattice_angstrom": [[0.0, 7.738, 0.0], [-11.608, 0.0, 0.0], [-0.008, -0.007, 38.356]], "species": ["Si", "Si", "Si", "Si", "Si", "Si", "Si", "Si", "Si", "Si", "Er", "Er", "Er", "Er", "Er", "Er", "P", "P", "P", "P", "P", "P", "Al", "Al", "Al", "Al", "Al", "Al", "P", "P", "P", "P", "P", "P", "Al", "Al", "Al", "Al", "Al", "Al", "P", "P", "P", "P", "P", "P", "Al", "Al", "Al", "Al", "Al", "Al", "P", "P", "P", "P", "P", "P", "Al", "Al", "Al", "Al", "Al", "Al", "P", "P", "P", "P", "P", "P", "Al", "Al", "Al", "Al", "Al", "Al", "P", "P", "P", "P", "P", "P", "Al", "Al", "Al", "Al", "Al", "Al", "P", "P", "P", "P", "P", "P", "Al", "Al", "Al", "Al", "Al", "Al", "P", "P", "P", "P", "P", "P", "Al", "Al", "Al", "Al", "Al", "Al", "P", "P", "P", "P", "P", "P", "Er", "Er", "Er", "Er", "Er", "Er", "Si", "Si", "Si", "Si", "Si", "Si", "Si", "Si", "Si", "Si", "Er", "Er", "Er", "Er", "Er", "Er", "Si", "Si", "Si", "Si", "Si", "Si", "Si", "Si", "Si", "Si", "Er", "Er", "Er", "Er", "Er", "Er", "Si", "Si", "Si", "Si", "Si", "Si", "Si", "Si", "Si", "Si", "Er", "Er", "Er", "Er", "Er", "Er"], "cartesian_positions_angstrom": [[-9.67, 1.941, -15.428], [-9.664, 5.81, -14.105], [-1.941, 1.94, -13.703], [-5.779, 1.94, -13.711], [-2.163, 5.81, -13.678], [-5.573, 5.81, -13.663], [-11.15, 1.941, -13.099], [-8.158, 1.941, -13.089], [0.004, 5.81, -12.766], [-7.728, 5.81, -12.748], [-9.671, 7.708, -11.716], [-9.671, 3.912, -11.716], [-1.874, 3.848, -11.573], [-1.874, 0.032, -11.573], [-5.861, 3.846, -11.572], [-5.86, 0.034, -11.572], [-3.863, 5.808, -10.491], [-3.869, 1.939, -10.448], [-0.051, 1.939, -10.361], [-7.689, 1.939, -10.358], [-7.686, 5.808, -10.316], [-0.057, 5.808, -10.314], [-9.674, 1.938, -8.947], [-5.738, 1.937, -8.88], [-1.999, 1.938, -8.882], [-2.053, 5.807, -8.885], [-5.68, 5.807, -8.893], [-9.677, 5.806, -8.901], [-9.674, 3.862, -7.558], [-9.674, 0.012, -7.559], [-5.782, 7.736, -7.528], [-1.958, 7.739, -7.526], [-5.782, 3.877, -7.528], [-1.958, 3.874, -7.526], [-7.735, 3.871, -6.174], [-7.735, -0.001, -6.174], [-3.87, 3.869, -6.142], [-3.87, 0.0, -6.142], [-0.004, 3.87, -6.172], [-0.004, -0.0, -6.173], [-7.738, 5.804, -4.788], [-7.738, 1.935, -4.788], [-3.869, 5.804, -4.788], [-3.869, 1.935, -4.788], [0.0, 5.804, -4.788], [0.0, 1.935, -4.788], [-5.804, 1.935, -3.42], [-5.804, 5.804, -3.42], [-1.935, 1.935, -3.42], [-1.935, 5.804, -3.42], [-9.673, 1.935, -3.42], [-9.673, 5.804, -3.42], [-5.804, 3.869, -2.052], [-5.804, 0.0, -2.052], [-1.935, 3.869, -2.052], [-1.935, 0.0, -2.052], [-9.673, 3.869, -2.052], [-9.673, 0.0, -2.052], [-3.869, 0.0, -0.684], [-3.869, 3.869, -0.684], [0.0, 0.0, -0.684], [0.0, 3.869, -0.684], [-7.738, 0.0, -0.684], [-7.738, 3.869, -0.684], [-3.869, 1.935, 0.684], [-3.869, 5.804, 0.684], [0.0, 1.935, 0.684], [0.0, 5.804, 0.684], [-7.738, 1.935, 0.684], [-7.738, 5.804, 0.684], [-1.935, 5.804, 2.052], [-1.935, 1.935, 2.052], [-9.673, 5.804, 2.052], [-9.673, 1.935, 2.052], [-5.804, 5.804, 2.052], [-5.804, 1.935, 2.052], [-1.935, 0.0, 3.42], [-1.935, 3.869, 3.42], [-9.673, 0.0, 3.42], [-9.673, 3.869, 3.42], [-5.804, 0.0, 3.42], [-5.804, 3.869, 3.42], [0.0, 3.869, 4.788], [0.0, 0.0, 4.788], [-7.738, 3.869, 4.788], [-7.738, 0.0, 4.788], [-3.869, 3.869, 4.788], [-3.869, 0.0, 4.788], [-0.006, 5.804, 6.17], [0.014, 1.935, 6.174], [-7.754, 5.804, 6.174], [-7.734, 1.935, 6.17], [-3.858, 5.804, 6.178], [-3.884, 1.935, 6.178], [-1.935, 1.936, 7.535], [-5.807, 5.805, 7.537], [-5.819, 1.936, 7.576], [-1.922, 5.805, 7.575], [-9.654, 1.935, 7.565], [-9.694, 5.804, 7.565], [-5.825, 7.72, 8.936], [-1.919, 3.85, 8.933], [-1.918, 0.023, 8.933], [-5.825, 3.891, 8.936], [-9.675, 7.739, 8.947], [-9.675, 3.87, 8.947], [-3.871, 0.003, 10.263], [-3.872, 3.872, 10.263], [-7.748, 7.68, 10.329], [0.003, 0.06, 10.326], [0.003, 3.812, 10.326], [-7.748, 3.93, 10.329], [-7.749, 1.936, 11.693], [-0.0, 5.805, 11.687], [-3.841, 5.807, 11.732], [-3.901, 1.938, 11.727], [-0.005, 1.936, 11.917], [-7.741, 5.805, 11.919], [-9.68, 3.872, 13.161], [-9.68, 7.735, 13.161], [-1.939, -0.01, 13.162], [-5.805, 7.743, 13.164], [-5.805, 3.864, 13.164], [-1.939, 3.878, 13.162], [-3.849, 1.933, 14.278], [-3.895, 5.803, 14.299], [-7.742, 1.934, 14.184], [-11.609, 5.803, 14.194], [-9.5, 5.803, 15.312], [-9.856, 1.934, 15.314], [-1.793, 1.934, 15.39], [-5.956, 5.803, 15.395], [-1.932, 5.803, 15.511], [-5.812, 1.934, 15.495], [-3.873, 7.741, 16.461], [-3.873, 3.865, 16.461], [-0.024, 7.706, 16.585], [-0.024, 3.9, 16.585], [-7.72, 7.773, 16.58], [-7.72, 3.833, 16.58], [-9.683, 1.934, 17.662], [-9.666, 5.803, 17.665], [-5.492, 1.934, 17.899], [-5.552, 5.803, 17.798], [-2.177, 1.934, 17.785], [-2.284, 5.803, 17.921], [-7.665, 1.934, 18.818], [-7.675, 5.803, 18.833], [-0.072, 1.934, 18.826], [-0.086, 5.803, 18.822], [-9.675, 7.758, 19.99], [-9.674, 3.849, 19.99], [-5.864, 7.732, 20.025], [-5.864, 3.874, 20.025], [-1.881, 7.749, 20.022], [-1.881, 3.857, 20.022], [-3.874, 1.934, 20.928], [-3.871, 5.803, 20.817], [-11.495, 1.934, 21.194], [-11.458, 5.803, 21.188], [-7.858, 1.934, 21.181], [-7.897, 5.803, 21.204], [-1.955, 1.934, 22.284], [-1.997, 5.803, 22.251], [-5.796, 1.934, 22.272], [-5.751, 5.803, 22.266], [-3.875, 7.763, 23.331], [-3.875, 3.844, 23.331], [-0.079, 7.687, 23.381], [-0.079, 3.92, 23.381], [-7.665, 7.69, 23.385], [-7.665, 3.917, 23.385]]}}, {"contact_face": "(11-21)", "contact_strains_percent": [4.2, -3.2], "area_angstrom2": 59.9, "formula": "Al32Er20P36Si25", "electron_barrier_eV": 0.24, "hole_barrier_eV": 2.02, "interface_energy_J_per_m2": 0.43, "rough_electron_barriers_at_the_semiconductors_upper_and_lower_faces_from_the_field_in_its_middle_eV": [0.39, 0.09], "k_mesh": [4, 4, 1], "largest_force_eV_per_angstrom": 0.041, "relaxation_settled": true, "thickest_mixed_layer_angstrom": 0.0, "contact_atoms": 45, "contact_atoms_over_3.6_angstrom_from_the_semiconductors": 33, "structure_from_the_learned_potential": {"lattice_angstrom": [[7.738, 0.0, 0.0], [0.0, 7.738, 0.0], [3.618, -1.794, 38.873]], "species": ["Si", "Si", "Er", "Er", "Er", "Si", "Si", "Si", "Si", "Si", "Er", "Er", "Er", "Er", "P", "P", "P", "P", "Al", "Al", "Al", "Al", "P", "P", "P", "P", "Al", "Al", "Al", "Al", "P", "P", "P", "P", "Al", "Al", "Al", "Al", "P", "P", "P", "P", "Al", "Al", "Al", "Al", "P", "P", "P", "P", "Al", "Al", "Al", "Al", "P", "P", "P", "P", "Al", "Al", "Al", "Al", "P", "P", "P", "P", "Al", "Al", "Al", "Al", "P", "P", "P", "P", "Al", "Al", "Al", "Al", "P", "P", "P", "P", "Er", "Er", "Er", "Er", "Si", "Si", "Si", "Si", "Si", "Er", "Er", "Er", "Si", "Si", "Si", "Si", "Si", "Er", "Er", "Er", "Si", "Si", "Si", "Si", "Si", "Er", "Er", "Er", "Si", "Si", "Si"], "cartesian_positions_angstrom": [[1.176, 1.804, -15.299], [6.361, 4.357, -15.162], [5.856, 1.337, -14.935], [3.42, 3.919, -14.889], [0.71, 6.65, -14.724], [2.956, 0.711, -14.122], [5.463, 6.255, -14.091], [0.611, 3.764, -14.065], [0.302, 1.609, -12.942], [4.034, 2.134, -12.662], [6.068, 4.011, -12.126], [5.913, 0.053, -11.55], [1.934, 3.83, -11.5], [2.04, 0.069, -11.356], [3.909, 5.781, -10.488], [0.044, 5.826, -10.47], [7.708, 1.998, -10.304], [3.861, 1.941, -10.263], [5.813, 5.766, -8.964], [1.992, 5.784, -8.911], [5.833, 1.976, -8.827], [1.854, 1.94, -8.798], [5.8, 7.71, -7.569], [1.933, 7.706, -7.532], [1.94, 3.891, -7.511], [5.804, 3.906, -7.511], [3.881, 3.876, -6.128], [3.885, -0.005, -6.15], [-0.008, 3.879, -6.127], [-0.021, -0.01, -6.149], [3.869, 5.804, -4.788], [3.869, 1.935, -4.788], [0.0, 5.804, -4.788], [0.0, 1.935, -4.788], [5.804, 1.935, -3.42], [5.804, 5.804, -3.42], [1.935, 1.935, -3.42], [1.935, 5.804, -3.42], [5.804, 3.869, -2.052], [5.804, 0.0, -2.052], [1.935, 3.869, -2.052], [1.935, 0.0, -2.052], [0.0, 0.0, -0.684], [0.0, 3.869, -0.684], [3.869, 0.0, -0.684], [3.869, 3.869, -0.684], [0.0, 1.935, 0.684], [0.0, 5.804, 0.684], [3.869, 1.935, 0.684], [3.869, 5.804, 0.684], [1.935, 5.804, 2.052], [1.935, 1.935, 2.052], [5.804, 5.804, 2.052], [5.804, 1.935, 2.052], [1.935, 0.0, 3.42], [1.935, 3.869, 3.42], [5.804, 0.0, 3.42], [5.804, 3.869, 3.42], [3.869, 3.869, 4.788], [3.869, 0.0, 4.788], [7.738, 3.869, 4.788], [7.738, 0.0, 4.788], [3.856, 5.802, 6.173], [3.877, 1.934, 6.167], [7.725, 5.804, 6.166], [7.755, 1.934, 6.175], [5.813, 1.964, 7.512], [1.914, 5.811, 7.523], [5.793, 5.768, 7.52], [1.954, 1.933, 7.535], [5.816, 7.739, 8.861], [1.921, 3.879, 8.888], [1.953, 7.731, 8.945], [5.786, 3.86, 8.953], [3.954, 0.062, 10.256], [7.694, 7.692, 10.244], [3.815, 3.856, 10.285], [0.018, 3.869, 10.282], [3.587, 1.955, 11.658], [0.142, 5.786, 11.662], [4.107, 5.784, 11.78], [7.528, 1.893, 11.79], [2.022, 7.679, 12.622], [5.352, 2.966, 13.378], [1.267, 3.882, 13.508], [6.15, 6.691, 13.632], [3.426, 5.639, 14.032], [0.06, 1.239, 14.102], [6.717, 4.436, 15.468], [1.991, 1.747, 15.524], [3.991, 7.51, 15.56], [1.194, 6.675, 16.093], [3.829, 4.207, 16.392], [6.439, 1.563, 16.449], [0.925, 3.703, 16.613], [5.959, 6.385, 16.626], [4.23, 2.001, 18.204], [1.689, 5.082, 18.519], [7.333, 7.171, 18.52], [6.566, 4.319, 18.748], [4.099, 6.896, 18.824], [1.398, 1.864, 18.845], [6.199, 1.368, 19.349], [3.635, 3.973, 19.347], [1.69, 7.171, 20.402], [7.016, 2.731, 21.17], [4.993, 4.746, 21.238], [4.149, 1.917, 21.433], [1.687, 4.472, 21.497], [6.741, 7.134, 21.467], [3.685, 6.697, 21.775], [1.22, 1.443, 21.79], [7.208, 4.908, 23.289]]}, "structure_relaxed_in_r2scan": {"lattice_angstrom": [[7.738, 0.0, 0.0], [0.0, 7.738, 0.0], [3.599, -1.877, 38.708]], "species": ["Si", "Si", "Er", "Er", "Er", "Si", "Si", "Si", "Si", "Si", "Er", "Er", "Er", "Er", "P", "P", "P", "P", "Al", "Al", "Al", "Al", "P", "P", "P", "P", "Al", "Al", "Al", "Al", "P", "P", "P", "P", "Al", "Al", "Al", "Al", "P", "P", "P", "P", "Al", "Al", "Al", "Al", "P", "P", "P", "P", "Al", "Al", "Al", "Al", "P", "P", "P", "P", "Al", "Al", "Al", "Al", "P", "P", "P", "P", "Al", "Al", "Al", "Al", "P", "P", "P", "P", "Al", "Al", "Al", "Al", "P", "P", "P", "P", "Er", "Er", "Er", "Er", "Si", "Si", "Si", "Si", "Si", "Er", "Er", "Er", "Si", "Si", "Si", "Si", "Si", "Er", "Er", "Er", "Si", "Si", "Si", "Si", "Si", "Er", "Er", "Er", "Si", "Si", "Si"], "cartesian_positions_angstrom": [[1.257, 1.83, -15.276], [6.512, 4.326, -15.109], [5.94, 1.321, -14.963], [3.562, 3.911, -14.833], [0.832, 6.668, -14.757], [3.059, 0.722, -14.165], [5.592, 6.228, -14.079], [0.813, 3.845, -13.99], [0.344, 1.606, -12.979], [4.119, 2.103, -12.638], [6.241, 3.953, -12.215], [5.988, 0.022, -11.642], [2.024, 3.761, -11.445], [2.099, 0.044, -11.454], [3.906, 5.776, -10.488], [0.073, 5.821, -10.462], [7.706, 1.983, -10.359], [3.828, 1.872, -10.245], [5.832, 5.776, -8.999], [1.989, 5.807, -8.923], [5.815, 1.97, -8.866], [1.847, 1.894, -8.82], [5.802, 7.714, -7.576], [1.919, 7.697, -7.497], [1.923, 3.877, -7.537], [5.792, 3.907, -7.538], [3.865, 3.874, -6.16], [3.888, -0.004, -6.165], [-0.014, 3.879, -6.159], [-0.033, -0.011, -6.155], [3.869, 5.804, -4.788], [3.869, 1.935, -4.788], [0.0, 5.804, -4.788], [0.0, 1.935, -4.788], [5.804, 1.935, -3.42], [5.804, 5.804, -3.42], [1.935, 1.935, -3.42], [1.935, 5.804, -3.42], [5.804, 3.869, -2.052], [5.804, 0.0, -2.052], [1.935, 3.869, -2.052], [1.935, 0.0, -2.052], [0.0, 0.0, -0.684], [0.0, 3.869, -0.684], [3.869, 0.0, -0.684], [3.869, 3.869, -0.684], [0.0, 1.935, 0.684], [0.0, 5.804, 0.684], [3.869, 1.935, 0.684], [3.869, 5.804, 0.684], [1.935, 5.804, 2.052], [1.935, 1.935, 2.052], [5.804, 5.804, 2.052], [5.804, 1.935, 2.052], [1.935, 0.0, 3.42], [1.935, 3.869, 3.42], [5.804, 0.0, 3.42], [5.804, 3.869, 3.42], [3.869, 3.869, 4.788], [3.869, 0.0, 4.788], [7.738, 3.869, 4.788], [7.738, 0.0, 4.788], [3.831, 5.815, 6.153], [3.853, 1.936, 6.154], [7.722, 5.815, 6.171], [7.752, 1.942, 6.176], [5.79, 2.008, 7.511], [1.914, 5.85, 7.565], [5.76, 5.804, 7.516], [1.948, 1.96, 7.581], [5.779, 7.783, 8.84], [1.933, 3.92, 8.904], [1.942, 7.769, 8.997], [5.731, 3.91, 8.919], [3.977, 0.166, 10.312], [7.623, 7.742, 10.26], [3.813, 3.956, 10.358], [-0.03, 3.876, 10.233], [3.543, 2.054, 11.741], [0.113, 5.757, 11.64], [4.134, 5.912, 11.789], [7.569, 1.975, 11.677], [1.931, 7.617, 12.434], [5.532, 2.594, 13.446], [1.375, 3.559, 13.565], [6.195, 6.505, 13.701], [3.338, 5.68, 14.034], [0.29, 0.942, 14.305], [6.775, 4.269, 15.41], [2.128, 1.643, 15.726], [4.097, 7.359, 15.648], [1.258, 6.54, 16.091], [3.859, 4.106, 16.349], [6.53, 1.396, 16.477], [0.971, 3.582, 16.619], [6.033, 6.219, 16.62], [4.289, 1.878, 18.127], [1.732, 5.007, 18.478], [7.42, 7.059, 18.478], [6.592, 4.175, 18.67], [4.184, 6.777, 18.779], [1.463, 1.798, 18.836], [6.248, 1.247, 19.326], [3.657, 3.85, 19.255], [1.821, 7.154, 20.439], [7.057, 2.698, 21.097], [5.019, 4.651, 21.07], [4.201, 1.79, 21.296], [1.78, 4.38, 21.421], [6.791, 7.013, 21.398], [3.769, 6.582, 21.677], [1.243, 1.4, 21.729], [7.306, 4.787, 23.148]]}}], "notes_on_the_results": {"known_limit": "Where our DFT code holds a lanthanide's 4f shell in the core, it uses pslibrary's PAW files with an added f projector. That projector was set by agreement with VASP, so a repeat in VASP isn't wholly independent. ", "notes": ["in cells 1, 2 and 3 the two interfaces together are rich in the semiconductor's anions, as the search could choose among a face's endings and add atoms; a real contact with fewer to draw on could have another barrier", "at electron barriers under 0.04 eV the Fermi level is inside r²SCAN's own conduction band, whose electrons may hold the barrier up", "in 1 of its 3 cells the two crystals have mixed, so the interface isn't abrupt: the barrier there is that of the mixed layer found, and not of the contact's own crystal and face, and the interface energy includes the heat of that reaction, as far as this thin cell and short search let it go", "the search could add or remove atoms at the chemical potentials given, as if from a reservoir, and the interface energy includes what that gained; had the two crystals been their only source, with pure elements left over, the same cells would give 1.12 J/m², or less if those elements reacted in turn"]}, "run_times": ["structure search with the learned potential PET-MAD, 3 runs (113 to 172 atoms): 393 to 732 s each on 16 vCPUs (AMD EPYC, Intel Xeon).", "r²SCAN relaxation in our DFT code, 3 runs (113 to 172 atoms): 186 to 488 s each on 16 vCPUs (AMD EPYC, Intel Xeon).", "r²SCAN single point in our DFT code (172 atoms): 458 s on 16 vCPUs (AMD EPYC).", "r²SCAN single point in our DFT code, 2 runs (113 to 172 atoms): 67 to 101 s each on 16 vCPUs (AMD EPYC)."]}